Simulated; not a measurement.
{"formula": "C4H6O6", "space_group": "P2_1", "property": "effective masses", "method": {"name": "r²SCAN+rVV10 without spin–orbit coupling or phonons, as the bare bands' conductivity masses, averaged over each edge's carriers at 300 K", "program": "The DFT code and BoltzTraP2 26.3.1"}, "notes": ["A carrier's mass is the harmonic mean over directions.", "The distance to the next band is the least at one k-point, among the states within 0.1 eV of the edge.", "Coordinates of k are in the reciprocal axes of the conventional cell.", "The remaining notes are on the crystal's structure and ground state.", "In a crystal of molecules, the gap in r²SCAN+rVV10 was typically 35 to 45% narrower than by G₀W₀ in our tests."], "caution": "Some of these results are doubtful; see the notes after them.", "structure": {"cell": {"a": 6.09, "b": 5.777, "c": 7.648, "beta": 100.59}, "sites": [["C", "2a", 0.1799, 0, 0.1992], ["C", "2a", 0.1905, 0.7545, 0.4616], ["C", "2a", 0.247, 0.0295, 0.0191], ["C", "2a", 0.2853, 0.7779, 0.2928], ["H", "2a", -0.0016, 0.9802, 0.174], ["H", "2a", 0.0992, 0.2184, 0.4638], ["H", "2a", 0.2308, 0.6279, 0.2078], ["H", "2a", 0.2291, 0.8507, 0.8009], ["H", "2a", 0.396, 0.2079, 0.3499], ["H", "2a", 0.4192, 0.2536, 0.7659], ["O", "2a", 0.0256, 0.2233, 0.5729], ["O", "2a", 0.1775, 0.8511, 0.9172], ["O", "2a", 0.2334, 0.196, 0.3084], ["O", "2a", 0.3045, 0.7737, 0.6105], ["O", "2a", 0.3478, 0.1965, 0.9775], ["O", "2a", 0.4831, 0.2962, 0.6618]], "relaxed_in": "r²SCAN+rVV10", "starting_structure": "a measured one from the Crystallography Open Database"}, "values": {"electron_mass_mₑ": 16, "electron_masses_by_direction_mₑ": {"at 14° from [10−1]": 11, "along b": 15, "at 20° from the normal to the bc plane": 33}, "electron_density_of_states_mass_mₑ": 21, "effective_density_of_conduction_states_at_300_K_per_cm3": 2.4e+21, "conduction_bottom_at": "near k = (0.26, 0.04, 0.31)", "distance_to_the_next_conduction_band_eV": 0.0, "hole_mass_mₑ": 4.4, "hole_masses_by_direction_mₑ": {"along b": 1.9, "at 6° from [10−1]": 9.4, "at 19° from [101]": 18}, "hole_density_of_states_mass_mₑ": 5.8, "effective_density_of_valence_states_at_300_K_per_cm3": 3.5e+20, "valence_top_at": "zone-boundary point k = (0.5, 0, −0.5)", "distance_to_the_next_valence_band_eV": 0.15}, "ground_state": {"method": "r²SCAN+rVV10", "program": "dft", "energy_above_hull_meV_per_atom": 133, "magnetic_order": "none"}, "notes_on_the_results": {"notes": ["A check of the slopes at some points suggests that the interpolation makes the electrons about 8% too heavy.", "The remaining notes are on the crystal's structure and ground state.", "Another structure of this formula, a measured one (COD 2012731) in space group P-1, lies 8 meV per atom below the crystal."], "on_the_method": {"known_error": "We have no test on crystals of molecules or on bands as narrow as its electrons' and holes', whose masses depend strongly on the functional, and whose real carriers often hop as small polarons."}}, "run_times": {"this_property": ["r²SCAN+rVV10 single point with band energies, 5 runs (32 atoms, 36 k-points): from 22 s (bands at 119 k-points) to 38 s (bands at 320 k-points) on 16 vCPUs (Intel Xeon), summing to 2.7 min.", "r²SCAN+rVV10 single point with band energies (32 atoms, 36 k-points, bands at 1 k-point): 18 s on 4 vCPUs (Intel Xeon).", "BoltzTraP2, band interpolation and Boltzmann transport (32 atoms, 4 bands, 441 irreducible k-points): 6 s on 4 vCPUs (AMD EPYC).", "Together these used 45 vCPU-minutes."]}}